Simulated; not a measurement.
{"material": "amorphous Si₅₃C₄₇ at 2.259 g/cm³", "nominal_atomic_percent": {"C": 47.0, "Si": 53.0}, "how_its_cells_were_made": "Learned potentials (NEPs) cooled 6 melts of about 100 atoms (starting temperature 3200 to 3600 K) at 29 to 500 K/ps, at the stated density. Of several coolings of each, the amorphous one of lowest energy was annealed by the learned potential PET-MAD. The amorphous ones were 6 from the NEP fitted to PBEsol. VASP, in r²SCAN+rVV10 without spin, then relaxed each glass's atoms at 0 K. Springs hindered gas molecules from forming while it was hot. The density is an input. So fast a quench leaves far more dangling bonds than a real film has, and the composition may really crystallise or unmix.", "cell": "Number 4 of 5. One cell's values scatter about the glass's.", "atoms_in_the_cell": {"C": 47, "Si": 53}, "structure": {"method": "A learned potential's quench, last relaxed in r²SCAN+rVV10 by our DFT code.", "cubic_cell_side_angstrom": 11.47, "positions_angstrom": {"C": [[2.55, 6.85, 1.08], [1.54, 1.46, 3.08], [0.97, 6.05, 10.44], [2.22, 6.55, 5.49], [11.1, 10.07, 9.2], [4.89, 2.38, 10.04], [9.11, 8.97, 7.64], [4.96, 0.46, 2.73], [6.39, 2.25, 7.25], [5.48, 2.67, 1.24], [2.69, 6.08, 4.27], [0.52, 8.63, 4.51], [5.56, 3.65, 4.32], [3.31, 6.53, 8.47], [7.3, 8.36, 5.1], [10.13, 6.62, 5.68], [8.81, 10.39, 0.21], [7.72, 10.69, 3.29], [10.82, 10.78, 2.66], [9.48, 8.09, 3.04], [4.29, 8.9, 7.27], [5.96, 4.87, 8.6], [11.39, 6.19, 2.51], [8.8, 4.92, 3.24], [0.09, 8.74, 0.6], [5.26, 7.56, 10.2], [9.6, 7.82, 10.15], [6.66, 11.09, 6.25], [6.74, 8.03, 10.38], [5.11, 10.78, 11.22], [5.09, 6.28, 5.91], [7.57, 1.92, 4.19], [7.84, 6.74, 7.58], [7.04, 1.09, 11.21], [8.48, 0.23, 8.69], [6.51, 8.84, 1.89], [4.87, 9.19, 4.34], [2.51, 9.04, 10.09], [9.53, 6.84, 11.37], [9.46, 3.91, 2.59], [1.53, 8.73, 3.44], [7.63, 4.67, 5.89], [2.37, 3.45, 0.68], [5.94, 6.19, 3.35], [4.09, 5.1, 11.0], [0.66, 7.75, 7.79], [2.41, 10.67, 1.33]], "Si": [[9.78, 10.7, 7.91], [1.5, 7.78, 11.3], [5.59, 0.76, 0.96], [3.64, 6.97, 6.72], [7.63, 6.52, 11.37], [4.09, 3.31, 0.1], [5.62, 0.61, 9.91], [2.97, 0.21, 2.79], [9.94, 6.4, 3.78], [11.06, 4.44, 1.74], [1.33, 2.85, 1.97], [9.09, 5.42, 6.9], [5.83, 2.23, 3.13], [9.12, 2.07, 3.01], [7.83, 0.16, 4.89], [2.77, 9.79, 6.7], [5.78, 7.49, 4.63], [3.97, 8.29, 9.08], [5.84, 10.27, 3.04], [5.8, 9.57, 5.97], [3.04, 9.72, 4.23], [8.6, 7.86, 6.29], [1.72, 6.84, 2.78], [4.56, 5.3, 4.35], [9.06, 11.26, 1.97], [0.84, 9.86, 1.9], [4.35, 6.72, 0.41], [8.35, 0.2, 10.43], [3.32, 10.21, 11.39], [6.53, 2.84, 11.14], [10.46, 9.5, 4.0], [1.32, 9.56, 8.68], [4.72, 5.85, 9.49], [10.29, 9.46, 10.86], [2.3, 5.17, 0.07], [6.85, 0.57, 7.81], [7.46, 4.65, 9.87], [7.14, 4.9, 4.07], [6.85, 9.5, 0.16], [0.48, 7.35, 5.89], [10.55, 8.31, 8.6], [10.42, 7.51, 1.47], [8.08, 7.96, 8.97], [1.55, 6.51, 8.79], [6.16, 6.99, 1.72], [5.51, 3.11, 8.48], [6.5, 5.66, 7.0], [10.66, 5.34, 10.86], [6.83, 2.99, 5.64], [7.86, 8.87, 3.31], [9.63, 4.14, 8.98], [11.29, 0.89, 3.64], [10.18, 11.25, 5.61]]}}, "density": {"method": "It's an input.", "g_per_cm3": 2.26}, "pressure": {"method": "The static pressure at that density, in r²SCAN+rVV10 by our DFT code.", "known_error": "It was within 1.5 GPa of VASP's in 19 films. It depends on the quench, and isn't a prediction of a deposited film's stress.", "gpa": -5.0}, "thermal_conductivity": {"method": "Calculated by the harmonic theory of Allen and Feldman, in r²SCAN+rVV10 without spin, by our plane-wave PAW DFT code. That relaxed the cell's atoms again at its volume, to 0.003 eV/Å, and found its force constants by perturbation theory, at 500 eV and the k-point (¼, ¼, ¼). They were interpolated to 4×4×4 wavevectors. The long-ranged forces of the Born charges are left out in this cell, where the filled and empty levels at that k-point, which may be a defect's, lie within 0.5 eV, and the levels there are smeared by 0.05 eV. A mode's diffusivity sums its couplings to the others by the heat flux, and we gave that sum's delta function a Gaussian's standard deviation of 1.6 meV, which is four spacings of the lower half of the modes. The modes have Bose–Einstein statistics, and the structure is frozen at every temperature. Anharmonicity, the long free paths of sound waves, any electrons' heat and a film's interfaces are left out.", "known_error": "It failed its check, and can read far too low. For 17 films of silicon nitride, silicon and carbon at room temperature, it gave a median 0.7 of the measured value, and 0.4 to 1.0 for eight in ten. It told them apart no better than one constant does. Hydrogenated silicon came out at a third of the measured value, and a bulk diamond-like carbon at under a tenth. Three carbon films read 0.8 to 1.5 at room temperature, and 0.4 to 0.9 at 100 K.", "cautions": ["Some of these results are doubtful; see the notes after them."], "at_300_k_w_per_m_k": 0.988, "along_x_y_and_z_at_300_k_w_per_m_k": [0.99, 0.827, 1.15], "by_temperature_w_per_m_k": {"100 K": 0.436, "150 K": 0.663, "200 K": 0.817, "250 K": 0.919, "300 K": 0.988, "400 K": 1.07, "500 K": 1.12, "600 K": 1.14}, "notes_on_the_results": {"cautions": ["In this cell, halving or doubling the Gaussian changes the value at 100 K by 19%."]}}, "notes_on_the_results": {"remarks": ["At this density 1 of the 6 melts ended with a large hole, or with no network that runs through the cell in all three directions, and is left out.", "The cells that count have small voids, as 4% of their volume lies over 2.5 Å from any atom."]}, "run_times": ["r²SCAN+rVV10 relaxation, perturbation theory and Allen–Feldman sums in our DFT code (100 atoms): 575 s on 16 vCPUs (AMD EPYC)."]}